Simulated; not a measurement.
{"material": "IrSn₂ on CdSe(000-1)", "family": "metallic compounds on III–V and II–VI semiconductors", "design": {"semiconductor": "CdSe", "face": "(000-1)", "contact": "IrSn2"}, "name": "IrSn₂ on CdSe(000-1)", "semiconductor": "CdSe", "semiconductor_face": "(000-1)", "contact": "IrSn2", "contact_structure": "relaxed from COD 9009019", "contact_space_group": "Fm-3m", "spin": "none, so any magnetic order is left out", "terminating_element": null, "segregated_element": null, "method": "Periodic cells of alternating semiconductor and contact, each with two interfaces and its own orientation of the contact, which takes the strain. The learned potential PET-MAD chose each cell's endings and arrangement. Our DFT code then relaxed all but the semiconductor's middle in r²SCAN (PAW, 480 eV). A barrier joins r²SCAN's Fermi level to the bulk's HSE06 band edges through the electrostatic potential in that middle, with spin–orbit coupling in the valence edge. It is the named face's, and the interface energy is the mean of that face's and the opposite one's. The interface energy is against the bulk semiconductor and the strained contact, whose strain energy is the learned potential's, at the chemical potentials given, which are in the middle of any range that is left free, and against the pure element for any added atoms. That with no reservoir has each cell at the potentials that favour it least, of those that the two crystals allow. A relaxation has settled once its forces are under 0.12 eV/Å and the next step promises under 0.03 eV, or once they are under 0.35 eV/Å and two steps have gained under 0.03 eV.", "check_against_measurements": {"summary": "This method failed its comparison with measurements on such contacts. Against 47 published barriers of cleanly laid contacts on III–V crystals, nearly all pure metals and two on an antimony-covered face, it was 0.30 eV off (root mean square), and 0.19 eV too low on average. The difference between two contacts on one crystal was 0.22 eV off, which is worse than the 0.17 eV of predicting none, though the difference between two semiconductors under one metal did beat that. These compounds, the ordered alloys and interface energies are unchecked. So these values are this method's, and aren't known to be a real contact's.", "properties": {}}, "notes": ["with one cell, the barrier is that of the arrangement found, and another search could give a different one", "on this polar face the barrier is rough, as the potential's slope in the semiconductor's middle is followed in a straight line to the face", "every interface is clean and at 0 K; the search lets the outer 3 to 4 Å of each crystal mix, which for a reactive metal can take up most or all of the contact, as that may be only 11 Å thick", "the search is short and can miss the lowest arrangement, and the barriers have no image lowering or band bending", "the k-mesh is shifted to leave out the zone's centre, so states at a band's very edge aren't sampled; a negative barrier means that the Fermi level lies in the band, and its size is rough", "VASP supplied the band edges' small steps from the k-mesh to the true extrema, and the spin–orbit shift", "the search could add or remove outer atoms, so the element that meets the contact needn't be the one that usually ends this face", "the comparison with measurements above has no II–VI crystal; in a separate one, electron barriers on ZnS, ZnTe and CdTe were nearly 0.4 eV too low"], "caution": "Some of these results are doubtful; see the notes after them.", "electron_barrier_eV": 0.15, "hole_barrier_eV": 1.27, "hse06_band_gap_eV": 1.41, "interface_energy_J_per_m2": 0.5, "interface_energy_with_no_reservoir_J_per_m2": 0.5, "values_are": "means over the cells", "cells_without_a_result": 0, "barrier_standard_error_eV": 0.14, "barrier_standard_error_is": "from the 0.14 eV by which such a contact's cells usually scatter", "chemical_potentials_against_the_elements_eV": {"Cd": -0.76, "Se": -0.76, "Ir": -0.57, "Sn": -0.29}, "cells": [{"contact_face": "(111)", "contact_strains_percent": [-3.5, -3.5], "area_angstrom2": 49.1, "formula": "Cd24Ir12Se24Sn24", "electron_barrier_eV": 0.15, "hole_barrier_eV": 1.27, "interface_energy_J_per_m2": 0.5, "rough_electron_barrier_at_the_opposite_face_eV": -0.09, "k_mesh": [4, 4, 1], "largest_force_eV_per_angstrom": 0.114, "relaxation_settled": true, "thickest_mixed_layer_angstrom": 0.0, "contact_atoms": 36, "contact_atoms_over_3.6_angstrom_from_the_semiconductors": 27, "structure_from_the_learned_potential": {"lattice_angstrom": [[6.519, 3.764, 0.0], [-6.519, 3.764, 0.0], [-0.0, 2.506, 44.246]], "species": ["Sn", "Sn", "Sn", "Ir", "Ir", "Ir", "Sn", "Sn", "Sn", "Cd", "Cd", "Cd", "Se", "Se", "Se", "Cd", "Cd", "Cd", "Se", "Se", "Se", "Cd", "Cd", "Cd", "Se", "Se", "Se", "Cd", "Cd", "Cd", "Se", "Se", "Se", "Cd", "Cd", "Cd", "Se", "Se", "Se", "Cd", "Cd", "Cd", "Se", "Se", "Se", "Cd", "Cd", "Cd", "Se", "Se", "Se", "Cd", "Cd", "Cd", "Se", "Se", "Se", "Sn", "Sn", "Sn", "Ir", "Ir", "Ir", "Sn", "Sn", "Sn", "Sn", "Sn", "Sn", "Ir", "Ir", "Ir", "Sn", "Sn", "Sn", "Sn", "Sn", "Sn", "Ir", "Ir", "Ir", "Sn", "Sn", "Sn"], "cartesian_positions_angstrom": [[-0.009, 2.505, -17.048], [2.164, 6.269, -17.048], [-2.183, 6.269, -17.048], [-0.009, 5.014, -15.945], [4.337, 5.014, -15.945], [-4.355, 5.014, -15.945], [2.162, 3.76, -15.086], [-2.184, 3.76, -15.086], [-0.01, 7.524, -15.086], [-0.012, 5.022, -13.041], [2.161, 1.258, -13.041], [4.334, 5.022, -13.041], [-0.014, 7.531, -11.963], [2.158, 3.767, -11.963], [-2.188, 3.767, -11.963], [-6.52, 3.766, -9.264], [2.172, 3.766, -9.263], [-2.174, 3.766, -9.263], [2.17, 1.258, -8.432], [-2.176, 1.257, -8.432], [-0.003, 5.021, -8.432], [2.173, 1.255, -5.757], [-2.173, 1.255, -5.757], [0.0, 5.018, -5.757], [-2.173, 3.764, -4.877], [0.0, 0.0, -4.877], [2.173, 3.764, -4.877], [-2.173, 3.764, -2.212], [0.0, 0.0, -2.212], [2.173, 3.764, -2.212], [2.173, 1.255, -1.332], [-2.173, 1.255, -1.332], [0.0, 5.018, -1.332], [2.173, 1.255, 1.332], [-2.173, 1.255, 1.332], [0.0, 5.018, 1.332], [-2.173, 3.764, 2.212], [0.0, 0.0, 2.212], [2.173, 3.764, 2.212], [-2.173, 3.764, 4.877], [0.0, 0.0, 4.877], [2.173, 3.764, 4.877], [2.173, 1.255, 5.757], [-2.173, 1.255, 5.757], [0.0, 5.018, 5.757], [2.174, 1.254, 8.409], [-2.172, 1.254, 8.409], [0.0, 5.018, 8.409], [2.173, 3.764, 9.296], [0.0, -0.0, 9.296], [-2.173, 3.764, 9.296], [2.177, 3.764, 11.952], [-2.17, 3.764, 11.952], [0.004, 0.0, 11.952], [2.175, 1.255, 12.83], [-2.171, 1.255, 12.83], [0.002, 5.018, 12.83], [2.166, 1.245, 15.633], [4.339, 5.009, 15.633], [-0.008, 5.009, 15.633], [2.163, 3.754, 16.735], [-2.183, 3.754, 16.735], [6.509, 3.754, 16.735], [-0.01, 2.501, 17.693], [2.163, 6.265, 17.693], [4.336, 2.501, 17.693], [-2.182, 3.759, 19.509], [6.51, 3.759, 19.509], [2.164, 3.759, 19.509], [4.338, 2.504, 20.533], [-0.008, 2.504, 20.533], [2.165, 6.268, 20.533], [4.337, 5.013, 21.572], [-0.009, 5.013, 21.572], [2.164, 1.249, 21.572], [4.337, 2.503, 23.366], [-0.009, 2.503, 23.366], [2.164, 6.267, 23.366], [4.336, 5.012, 24.406], [-0.01, 5.012, 24.406], [2.163, 1.248, 24.406], [-2.183, 3.757, 25.422], [6.51, 3.757, 25.422], [2.163, 3.757, 25.422]]}, "structure_relaxed_in_r2scan": {"lattice_angstrom": [[6.519, 3.764, 0.0], [-6.519, 3.764, 0.0], [-0.004, 2.496, 44.34]], "species": ["Sn", "Sn", "Sn", "Ir", "Ir", "Ir", "Sn", "Sn", "Sn", "Cd", "Cd", "Cd", "Se", "Se", "Se", "Cd", "Cd", "Cd", "Se", "Se", "Se", "Cd", "Cd", "Cd", "Se", "Se", "Se", "Cd", "Cd", "Cd", "Se", "Se", "Se", "Cd", "Cd", "Cd", "Se", "Se", "Se", "Cd", "Cd", "Cd", "Se", "Se", "Se", "Cd", "Cd", "Cd", "Se", "Se", "Se", "Cd", "Cd", "Cd", "Se", "Se", "Se", "Sn", "Sn", "Sn", "Ir", "Ir", "Ir", "Sn", "Sn", "Sn", "Sn", "Sn", "Sn", "Ir", "Ir", "Ir", "Sn", "Sn", "Sn", "Sn", "Sn", "Sn", "Ir", "Ir", "Ir", "Sn", "Sn", "Sn"], "cartesian_positions_angstrom": [[-0.005, 2.5, -17.075], [2.168, 6.264, -17.075], [-2.178, 6.264, -17.075], [-0.005, 5.0, -15.928], [4.341, 5.0, -15.928], [-4.351, 5.0, -15.928], [2.168, 3.749, -15.126], [-2.179, 3.749, -15.126], [-0.006, 7.513, -15.126], [-0.007, 5.032, -13.052], [2.166, 1.268, -13.052], [4.339, 5.032, -13.052], [-0.008, 7.54, -11.94], [2.166, 3.777, -11.94], [-2.181, 3.777, -11.94], [-6.52, 3.764, -9.279], [2.172, 3.764, -9.279], [-2.174, 3.764, -9.279], [2.172, 1.256, -8.414], [-2.174, 1.256, -8.414], [-0.001, 5.02, -8.414], [2.173, 1.255, -5.757], [-2.173, 1.255, -5.757], [0.0, 5.018, -5.757], [-2.173, 3.764, -4.877], [0.0, 0.0, -4.877], [2.173, 3.764, -4.877], [-2.173, 3.764, -2.212], [0.0, 0.0, -2.212], [2.173, 3.764, -2.212], [2.173, 1.255, -1.332], [-2.173, 1.255, -1.332], [0.0, 5.018, -1.332], [2.173, 1.255, 1.332], [-2.173, 1.255, 1.332], [0.0, 5.018, 1.332], [-2.173, 3.764, 2.212], [0.0, 0.0, 2.212], [2.173, 3.764, 2.212], [-2.173, 3.764, 4.877], [0.0, 0.0, 4.877], [2.173, 3.764, 4.877], [2.173, 1.255, 5.757], [-2.173, 1.255, 5.757], [0.0, 5.018, 5.757], [2.172, 1.258, 8.42], [-2.174, 1.258, 8.42], [-0.001, 5.022, 8.42], [2.172, 3.766, 9.276], [-0.001, 0.002, 9.276], [-2.174, 3.766, 9.276], [2.172, 3.769, 11.938], [-2.174, 3.769, 11.938], [-0.0, 0.005, 11.938], [2.172, 1.261, 12.782], [-2.174, 1.261, 12.782], [-0.001, 5.025, 12.782], [2.166, 1.276, 15.554], [4.339, 5.04, 15.554], [-0.007, 5.04, 15.554], [2.166, 3.755, 16.716], [-2.18, 3.755, 16.716], [6.512, 3.755, 16.716], [-0.007, 2.486, 17.699], [2.166, 6.25, 17.699], [4.339, 2.486, 17.699], [-2.181, 3.738, 19.468], [6.511, 3.738, 19.468], [2.165, 3.738, 19.468], [4.338, 2.49, 20.591], [-0.008, 2.49, 20.591], [2.165, 6.254, 20.591], [4.338, 5.004, 21.628], [-0.008, 5.004, 21.628], [2.165, 1.24, 21.628], [4.338, 2.504, 23.404], [-0.009, 2.504, 23.404], [2.164, 6.268, 23.404], [4.338, 5.022, 24.481], [-0.009, 5.022, 24.481], [2.164, 1.259, 24.481], [-2.182, 3.757, 25.464], [6.51, 3.757, 25.464], [2.164, 3.757, 25.464]]}}], "notes_on_the_results": {"notes": ["at electron barriers under 0.16 eV the Fermi level is inside r²SCAN's own conduction band, whose electrons may hold the barrier up", "the calculated gap is 0.2 to 0.4 eV narrower than the measured one"]}, "run_times": ["structure search with the learned potential PET-MAD (84 atoms): 314 s on 16 vCPUs (Intel Xeon).", "r²SCAN relaxation in our DFT code (84 atoms): 168 s on 16 vCPUs (Intel Xeon).", "r²SCAN single point in our DFT code (84 atoms): 749 s on 16 vCPUs (Intel Xeon)."]}